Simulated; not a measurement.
{"formula": "LaCu4GeP2", "space_group": "P4/nmm", "property": "vacancy", "of": {"defect": "Cu vacancy", "charge": 0}, "method": {"name": "r²SCAN supercell, relaxed in a fixed cell", "program": "dft", "known_error": "In 25 pure metals the vacancy's energy was 0.3 eV from the measured one on average and up to 1.1 eV off; no alloy or metallic compound was checked, and of magnetic compounds only two oxides, whose O vacancies were 0.3 and 0.9 eV too high."}, "notes": ["It is in a supercell of 64 atoms that repeats every 11.1 Å.", "In the compound the chemical potential of Cu is at most its element's, and wherever it is lower, the vacancy costs less by as much."], "values": {"formation_energy_with_its_atom_put_in_its_element_eV": 0.15, "the_same_with_no_atom_moved_eV": 0.29, "element_as": "fcc Cu (space group Fm-3m)", "change_of_net_moment_muB": 0.0}, "structure": {"origin_choice": 2, "cell": {"a": 5.781, "c": 7.553}, "sites": [["La", "2c", 0.25, 0.25, 0.0118], ["Cu", "8j", 0.014, 0.014, 0.6792], ["Ge", "2c", 0.25, 0.25, 0.4794], ["P", "4f", 0.75, 0.25, 0.1544]], "relaxed_in": "r²SCAN", "starting_structure": "a calculated one, made by putting other elements into a structure from the Materials Project or the Crystallography Open Database and relaxing it with the learned potential PET-OMat"}, "ground_state": {"method": "r²SCAN", "program": "dft", "energy_above_hull_meV_per_atom": 57, "magnetic_order": "none"}, "notes_on_the_results": {"notes": ["Relaxing moves the nearest atoms: 2 P by 0.01 Å outwards; 2 Ge by 0.11 to 0.26 Å inwards; 3 Cu by 0.07 Å outwards on average.", "A learned potential (PET-OMat) gave DFT its first guess, and found no other low minimum by pushing the atoms around this vacancy."]}, "run_times": {"this_property": ["The learned potential PET-OMat, relaxations of a supercell with a vacancy (63 atoms, 1 defect position): 43 s on 16 vCPUs (AMD EPYC).", "r²SCAN relaxation in a fixed cell, 2 runs (16 k-points, 5 steps): 1.9 min (63 atoms) and 2.0 min (64 atoms) on 16 vCPUs (Intel Xeon).", "r²SCAN single point, 6 runs: from 19 s (16 atoms, 576 k-points) to 5.3 min (63 atoms, 144 k-points) on 16 vCPUs (Intel Xeon), summing to 14 min.", "r²SCAN single point (16 atoms, 64 k-points): 19 s on 4 vCPUs (Intel Xeon).", "Together these used 5.0 vCPU-hours.", "Its runs, timed or not, include those on the perfect crystal, but not any shared ones behind its element's energy."]}}